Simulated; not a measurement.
{"material": "amorphous Ga₂O₃", "defect": "interstitial O", "method": "These results are calculated by density functional theory, in the hybrid HSE06 unless a key names another functional. The film is modelled by 6 periodic cells, with no surface, which were chosen from 8 for a low energy and a wide gap. First the learned potential PET-MAD-S 1.6 quenched them from the melt at about 50 K/ps, with springs to keep hot anions from pairing. r²SCAN then aged each by keeping whichever of over 100 local disturbances lowered it, and r²SCAN+rVV10 relaxed it to zero stress. Plain r²SCAN then relaxed its atoms once more. Each site is a random hollow of a cell. The film only relaxes about the defect, and isn't melted or annealed with it. The search can move the defect by a bond or more, and to another place at each charge. Our plane-wave PAW DFT code relaxed each charge at fixed volume and spin, first in r²SCAN (500 eV) from distorted starts and from the neighbouring charges' structures, and then in HSE06 (450 eV) from the best of those, at the k-point (¼, ¼, ¼), with Γ too for the band edges. Spin–orbit coupling and zero-point motion are left out. Charged cells have Kumagai and Oba's correction, and vertical levels that of Gake et al., both in our own code, with the film's dielectric constants from perturbation theory in r²SCAN, at Γ in one to three of its cells.", "known_error": "In our tests, mostly on vacancies, H and main-group guests in oxides and nitrides, a site's thermodynamic level in HSE06 moved by 0.05 eV in VASP at the same structures (root mean square), by 0.2 in a cell four times as large, and by 0.2 with 60% more starts, which moved a mean of six sites by 0.1. Most hardly moved, and a few by 1 eV or more. Those starts moved HSE06's vertical levels by 0.4 eV, and formation energies in both HSE06 and r²SCAN by 0.2, apart from two sites in Si₃N₄. Where we compared them, HSE06's gaps of such cells lay from about 1.5 eV under measured ones (SiO₂ and AlN) to about 1 over (Nb₂O₅), so whether a level near an edge is in a real film's gap isn't settled.", "check_against_measurements": "In HSE06, eleven vertical levels in amorphous oxides were 0.9 eV from measured absorption, photoemission and detrapping energies (root mean square), which misses our bar of 0.6, though an absorption also has the attraction that these leave out. The error in a change was 1.2 eV, against 2.1 for predicting none. HSE06's thermodynamic levels in two silicate glasses failed against redox potentials in melts: under 80% of pairs were in order, and changes were worse than predicting none. A melt compensates each charge and these cells don't, and the errors follow the defect's charge, by about 1 eV for each unit.", "definitions": "A level is the Fermi level at which two relaxed charges are equal in energy, whatever barrier lies between them. A vertical level keeps the atoms of its first charge, and has no attraction between electron and hole. Each method's edges are its own highest filled and lowest empty levels of the same cell with nothing added. They can be tail states, and they and the film's own traps can lie on the miscoordinated atoms that a fast quench leaves. U is the level at which a charge gains an electron less that at which it loses one. It is given only at sites where every carrier is on or beside the defect, so its mean needn't be the difference of the mean levels. A carrier counts as spread if under about half of it lies in a sphere of 15 atoms' volume. So small a cell can't hold a shallow, hydrogen-like state. A state with no unpaired electron is spin-restricted. Each method has its own state of each charge, which is the lowest that it found, except that one with a spread carrier has to be 0.7 eV lower to count, and one with a carrier trapped elsewhere 0.5 eV. Charges that weren't tried can be lower, as the film itself can trap further carriers. A bond is any contact within 0.45 Å of the covalent radii's sum that no third atom bridges at over 80°. Formation energies have the Fermi level at the method's own valence edge, and exchange atoms with O₂ molecules. They leave out what the glass itself gained, where undoing the defect shows a gain. An atom's spin or share is that in its Voronoi cell.", "charges_tried": ["+1", "0", "−1", "−2"], "site": "2 of 6", "place_angstrom": [9.01, 3.97, 0.42], "the_host_cells_atoms_by_number_of_bonds_in_r2scan": {"Ga": {"4": 19, "5": 19, "6": 4}, "O": {"2": 2, "3": 53, "4": 8}}, "structure_before_relaxing_made_from_the_r2scan_host": {"lattice_angstrom": [[10.772, 0.074, 0.26], [0.074, 10.744, 0.221], [0.26, 0.223, 10.659]], "positions_angstrom": {"Ga1": [8.66, 9.15, 8.93], "Ga2": [5.09, 0.14, 0.2], "Ga3": [2.61, 4.61, 4.23], "Ga4": [6.27, 3.37, 10.54], "Ga5": [1.39, 2.46, 10.1], "Ga6": [2.58, 6.67, 6.36], "Ga7": [7.23, 2.0, 4.93], "Ga8": [5.84, 1.56, 8.2], "Ga9": [10.03, 5.46, 1.34], "Ga10": [8.7, 2.37, 1.81], "Ga11": [0.92, 3.1, 2.36], "Ga12": [4.63, 1.23, 5.63], "Ga13": [4.9, 5.85, 9.79], "Ga14": [5.24, 5.26, 2.27], "Ga15": [0.95, 8.96, 5.02], "Ga16": [7.4, 4.46, 7.57], "Ga17": [3.65, 9.39, 5.98], "Ga18": [5.76, 6.94, 7.0], "Ga19": [5.61, 9.08, 8.8], "Ga20": [10.11, 10.98, 7.26], "Ga21": [9.74, 5.95, 9.29], "Ga22": [10.93, 10.79, 10.36], "Ga23": [0.41, 8.39, 1.91], "Ga24": [4.31, 2.28, 2.69], "Ga25": [1.49, 1.57, 4.85], "Ga26": [3.27, 7.55, 3.47], "Ga27": [2.95, 7.79, 0.25], "Ga28": [2.09, 5.26, 9.38], "Ga29": [6.81, 7.63, 3.38], "Ga30": [5.12, 10.07, 3.13], "Ga31": [4.14, 4.08, 7.22], "Ga32": [7.16, 9.95, 5.97], "Ga33": [2.99, 10.2, 9.19], "Ga34": [10.86, 6.23, 4.3], "Ga35": [8.72, 1.88, 9.46], "Ga36": [8.7, 7.21, 5.88], "Ga37": [10.79, 3.38, 7.6], "Ga38": [7.86, 4.56, 4.27], "Ga39": [0.92, 8.17, 8.23], "Ga40": [8.25, 9.91, 1.34], "Ga41": [9.87, 0.3, 3.76], "Ga42": [7.17, 7.0, 0.48], "O43": [4.91, 7.31, 8.68], "O44": [9.12, 5.75, 4.71], "O45": [6.49, 4.9, 9.56], "O46": [9.9, 7.72, 8.8], "O47": [0.0, 9.32, 3.41], "O48": [5.4, 2.18, 4.23], "O49": [10.19, 9.26, 0.9], "O50": [7.25, 8.33, 9.73], "O51": [1.88, 8.6, 6.65], "O52": [7.67, 6.41, 7.15], "O53": [7.63, 8.35, 4.84], "O54": [10.49, 6.78, 2.52], "O55": [9.76, 1.83, 7.86], "O56": [1.87, 6.68, 4.57], "O57": [4.22, 7.48, 5.95], "O58": [7.63, 2.39, 0.34], "O59": [6.4, 0.94, 6.41], "O60": [3.78, 5.7, 3.22], "O61": [2.92, 0.62, 5.48], "O62": [0.81, 2.96, 5.79], "O63": [2.79, 2.83, 3.59], "O64": [4.08, 10.0, 7.77], "O65": [4.41, 2.29, 7.21], "O66": [3.24, 6.23, 10.67], "O67": [2.99, 4.82, 6.01], "O68": [8.68, 9.83, 7.24], "O69": [0.93, 4.59, 3.46], "O70": [6.25, 10.74, 9.34], "O71": [5.49, 6.38, 0.83], "O72": [2.75, 9.14, 4.31], "O73": [7.65, 3.6, 5.84], "O74": [6.44, 10.37, 1.71], "O75": [6.34, 8.75, 7.12], "O76": [7.81, 8.09, 1.88], "O77": [0.24, 10.02, 8.37], "O78": [5.3, 10.18, 4.97], "O79": [8.8, 10.69, 10.13], "O80": [8.27, 0.46, 4.75], "O81": [1.9, 0.68, 9.81], "O82": [10.39, 1.86, 10.51], "O83": [0.31, 10.75, 5.48], "O84": [5.05, 8.21, 3.03], "O85": [5.1, 2.04, 10.06], "O86": [1.62, 6.39, 7.92], "O87": [5.66, 5.04, 6.9], "O88": [9.98, 3.72, 1.88], "O89": [4.32, 9.54, 10.5], "O90": [10.46, 7.62, 5.7], "O91": [0.43, 1.56, 3.26], "O92": [6.69, 5.75, 3.37], "O93": [9.4, 4.57, 8.15], "O94": [3.77, 4.57, 8.93], "O95": [4.09, 0.6, 1.95], "O96": [7.28, 2.7, 8.48], "O97": [0.46, 5.71, 10.17], "O98": [2.0, 8.68, 9.66], "O99": [8.96, 0.56, 2.13], "O100": [8.76, 5.98, 10.94], "O101": [7.85, 2.97, 3.35], "O102": [5.19, 3.55, 1.62], "O103": [2.24, 8.05, 1.91], "O104": [1.3, 3.58, 8.66], "O105": [1.89, 3.05, 0.83], "O106": [9.01, 3.97, 0.42]}}, "gap_in_hse06_ev": 3.72, "gap_in_r2scan_ev": 2.51, "levels": [{"charges": "+1/0", "above_valence_edge_in_hse06_ev": 1.64, "below_conduction_edge_in_hse06_ev": 2.08, "above_valence_edge_in_r2scan_ev": 0.74}, {"charges": "0/−1", "above_valence_edge_in_hse06_ev": 2.23, "below_conduction_edge_in_hse06_ev": 1.48, "above_valence_edge_in_r2scan_ev": 1.11}, {"charges": "−1/−2", "above_valence_edge_in_hse06_ev": 1.7, "below_conduction_edge_in_hse06_ev": 2.02, "above_valence_edge_in_r2scan_ev": 0.86}, {"charges": "0/−2", "above_valence_edge_in_hse06_ev": 1.97, "below_conduction_edge_in_hse06_ev": 1.75, "above_valence_edge_in_r2scan_ev": 0.99}], "vertical_levels": [{"from_charge": "+1", "to_charge": "0", "above_valence_edge_in_hse06_ev": 3.35, "below_conduction_edge_in_hse06_ev": 0.37}, {"from_charge": "0", "to_charge": "+1", "above_valence_edge_in_hse06_ev": -0.04, "below_conduction_edge_in_hse06_ev": 3.76, "notes_on_hse06": ["Here it lies within the valence band."]}, {"from_charge": "−1", "to_charge": "0", "above_valence_edge_in_hse06_ev": -0.12, "below_conduction_edge_in_hse06_ev": 3.84, "notes_on_hse06": ["Here it lies within the valence band."]}, {"from_charge": "−1", "to_charge": "−2", "above_valence_edge_in_hse06_ev": 3.72, "below_conduction_edge_in_hse06_ev": -0.01, "notes_on_hse06": ["Here it lies within the conduction band."]}, {"from_charge": "−2", "to_charge": "−1", "above_valence_edge_in_hse06_ev": 0.39, "below_conduction_edge_in_hse06_ev": 3.33}], "u_by_charge_in_hse06_ev": {"0": 0.6, "−1": -0.53}, "states_in_hse06": [{"charge": "+1", "unpaired_electrons": 1, "carriers": "on or beside the defect", "lowest_of_the_charges_tried_at_fermi_levels": "below 1.64 eV", "formation_energy_in_hse06_ev": -0.53, "formation_energy_in_r2scan_ev": 0.19, "correction_included_in_hse06_ev": 0.24, "bonds_of_the_added_O": "Ga at 1.82, Ga at 1.82, Ga at 2.04 Å", "O_atoms_that_moved_over_1.2_angstrom_and_may_have_moved_the_defect": 2, "new_bonds_between_anions": ["O62–O93 at 1.31 Å"], "atoms_with_most_spin": [{"atom": "O62", "spin": 0.49, "from_the_added_atom_angstrom": 4.0, "bonds": "O at 1.31, Ga at 1.96 Å"}, {"atom": "O93", "spin": 0.49, "from_the_added_atom_angstrom": 3.1, "bonds": "O at 1.31, Ga at 1.92 Å"}], "unpaired_electrons_tried_in_either_method": [1, 3], "starts": {"HSE06": 1, "r²SCAN": 31}, "largest_force_ev_per_angstrom": 0.038, "relaxed_positions_of_atoms_that_moved_over_0.15_angstrom": {"Ga21": [9.65, 6.08, 9.38], "Ga25": [1.74, 1.35, 4.5], "Ga37": [10.54, 3.48, 7.93], "O62": [1.22, 2.54, 5.97], "O93": [10.99, 3.44, 6.07], "O106": [8.95, 4.44, -2.33]}}, {"charge": "0", "unpaired_electrons": 0, "carriers": "on or beside the defect", "lowest_of_the_charges_tried_at_fermi_levels": "above 1.64 eV and below 1.97 eV", "formation_energy_in_hse06_ev": 1.1, "formation_energy_in_r2scan_ev": 0.93, "bonds_of_the_added_O": "Ga at 1.81, Ga at 1.88, Ga at 2.02 Å", "O_atoms_that_moved_over_1.2_angstrom_and_may_have_moved_the_defect": 2, "new_bonds_between_anions": ["O62–O93 at 1.48 Å"], "other_minima": [{"uncorrected_energy_over_this_in_hse06_ev": 0.08, "unpaired_electrons": 0}], "unpaired_electrons_tried_in_either_method": [0, 2], "starts": {"HSE06": 3, "r²SCAN": 34}, "largest_force_ev_per_angstrom": 0.029, "relaxed_positions_of_atoms_that_moved_over_0.15_angstrom": {"Ga25": [1.61, 1.45, 4.68], "Ga37": [10.61, 3.51, 7.73], "O62": [1.27, 2.7, 5.99], "O93": [10.98, 3.77, 5.98], "O106": [8.96, 4.39, -2.31]}}, {"charge": "−1", "unpaired_electrons": 1, "carriers": "on or beside the defect", "formation_energy_in_hse06_ev": 3.34, "formation_energy_in_r2scan_ev": 2.04, "correction_included_in_hse06_ev": 0.03, "bonds_of_the_added_O": "Ga at 1.83, Ga at 1.97, Ga at 2.10 Å", "O_atoms_that_moved_over_1.2_angstrom_and_may_have_moved_the_defect": 2, "atoms_with_most_spin": [{"atom": "O93", "spin": 0.86, "from_the_added_atom_angstrom": 2.8, "bonds": "Ga at 1.86, Ga at 2.06 Å"}, {"atom": "O62", "spin": 0.1, "from_the_added_atom_angstrom": 4.2, "bonds": "Ga at 1.79, Ga at 1.81 Å"}], "unpaired_electrons_tried_in_either_method": [1], "starts": {"HSE06": 2, "r²SCAN": 34}, "largest_force_ev_per_angstrom": 0.043, "relaxed_positions_of_atoms_that_moved_over_0.15_angstrom": {"Ga3": [2.58, 4.41, 4.32], "Ga25": [1.59, 1.37, 4.72], "Ga34": [10.85, 6.07, 4.49], "Ga35": [8.97, 2.64, 9.25], "Ga37": [11.08, 3.47, 7.31], "O44": [8.97, 5.91, 4.45], "O54": [10.62, 6.72, 2.6], "O55": [9.91, 2.02, 7.64], "O58": [7.74, 2.6, 0.25], "O62": [1.4, 2.84, 5.72], "O63": [2.83, 2.75, 3.46], "O79": [8.85, 10.52, 10.17], "O82": [10.37, 1.94, 10.35], "O93": [10.83, 4.96, 6.22], "O106": [8.97, 4.22, -2.16]}}, {"charge": "−2", "unpaired_electrons": 0, "lowest_of_the_charges_tried_at_fermi_levels": "above 1.97 eV", "formation_energy_in_hse06_ev": 5.04, "formation_energy_in_r2scan_ev": 2.91, "correction_included_in_hse06_ev": 0.32, "bonds_of_the_added_O": "Ga at 1.80, Ga at 1.93, Ga at 2.00 Å", "O_atoms_that_moved_over_1.2_angstrom_and_may_have_moved_the_defect": 2, "unpaired_electrons_tried_in_either_method": [0], "starts": {"HSE06": 2, "r²SCAN": 17}, "largest_force_ev_per_angstrom": 0.019, "relaxed_positions_of_atoms_that_moved_over_0.15_angstrom": {"Ga1": [8.5, 9.18, 8.99], "Ga3": [2.54, 4.17, 4.42], "Ga5": [1.38, 2.46, 9.83], "Ga11": [1.04, 2.96, 2.2], "Ga14": [5.12, 5.29, 2.37], "Ga21": [9.6, 5.99, 9.44], "Ga23": [0.38, 8.27, 2.03], "Ga24": [4.48, 2.2, 2.65], "Ga25": [1.63, 1.3, 4.65], "Ga27": [2.79, 7.83, 0.18], "Ga33": [2.86, 10.15, 9.05], "Ga34": [10.88, 5.78, 4.51], "Ga35": [9.0, 2.67, 9.21], "Ga36": [8.82, 7.24, 5.97], "Ga37": [11.11, 3.6, 7.08], "Ga39": [0.69, 8.19, 8.0], "O44": [9.01, 6.08, 4.47], "O46": [9.77, 7.75, 9.01], "O47": [-0.11, 9.18, 3.54], "O49": [10.3, 9.36, 1.07], "O54": [10.65, 6.61, 2.59], "O55": [9.94, 2.13, 7.53], "O56": [1.58, 6.88, 4.63], "O58": [7.76, 2.61, 0.28], "O60": [3.63, 5.61, 3.35], "O61": [3.07, 0.5, 5.4], "O62": [1.55, 2.83, 5.61], "O63": [2.88, 2.65, 3.37], "O68": [8.56, 10.08, 7.39], "O69": [1.06, 4.41, 3.37], "O79": [8.85, 10.51, 10.23], "O82": [10.38, 1.91, 10.26], "O90": [10.36, 8.09, 6.41], "O91": [0.54, 1.41, 3.12], "O92": [6.58, 5.76, 3.47], "O93": [10.64, 5.1, 6.23], "O98": [1.88, 8.67, 9.55], "O100": [8.72, 6.0, 11.13], "O104": [1.29, 3.66, 8.45], "O105": [1.86, 3.01, 0.6], "O106": [8.84, 4.26, -2.08]}}]}